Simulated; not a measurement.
{"formula": "C9H12N2O4", "space_group": "P2_1", "property": "orbital make-up of the electronic states", "method": {"name": "r²SCAN+rVV10, with Löwdin's projections of the states", "program": "our DFT code", "known_error": "In our tests on 61 crystals, our DFT code and VASP agreed within 0.05 eV on a centre and 1 point on a share nine times in ten, but another choice of orbitals often changes a share by 10 to 60% of itself, and typically moves a centre by 0.1 eV, or by 0.3 for an early metal's d and 0.7 for a metal's p."}, "notes": ["Our DFT code projects the states on free atoms' orbitals, made orthogonal by Löwdin's method, and our own script averages over energy, so counts and shares are approximate.", "A shell's centre is the mean energy of the middle 80% of its filled states, over all its element's atoms, and its marks are the means around their 10% and 90% points. Its count includes its share of the bonds, so a formally empty shell has one too.", "What a shell has below the lowest energy that is counted, as in the 2s bands of N, O and F, is left out, so its count can be short.", "Energies are from the valence-band top, and states are counted down to −12 eV. A shell may have gaps between its marks, so its centre is a mean and needn't be a level. Weight in a distant band can pull a mark far out, and the centre too.", "The shares of the highest filled and the lowest empty state are means over any states that are degenerate with them. Those within 0.3 eV can differ, since a flatter band nearby can outweigh that state.", "The rest of the states lies in shells that aren't named, such as most elements' outer s, or in no orbital, as between the atoms.", "The remaining notes are on the crystal's structure and ground state.", "In a crystal of molecules, the gap in r²SCAN+rVV10 was typically 35 to 45% narrower than by G₀W₀ in our tests."], "structure": {"cell": {"a": 6.053, "b": 5.331, "c": 14.367, "beta": 93.22}, "sites": [["C", "2a", 0.0133, 0, 0.0886], ["C", "2a", 0.0307, 0.2508, 0.7579], ["C", "2a", 0.0376, 0.586, 0.6407], ["C", "2a", 0.0562, 0.7711, 0.1473], ["C", "2a", 0.1355, 0.7851, 0.5972], ["C", "2a", 0.1498, 0.4584, 0.7143], ["C", "2a", 0.3483, 0.8559, 0.628], ["C", "2a", 0.3643, 0.5323, 0.7432], ["C", "2a", 0.4646, 0.732, 0.7003], ["H", "2a", 0.029, 0.9555, 0.0148], ["H", "2a", 0.0723, 0.6406, 0.2908], ["H", "2a", 0.0488, 0.8842, 0.5405], ["H", "2a", 0.0824, 0.9302, 0.8335], ["H", "2a", 0.1274, 0.0265, 0.3831], ["H", "2a", 0.1566, 0.5655, 0.9042], ["H", "2a", 0.2113, 0.6751, 0.1371], ["H", "2a", 0.2738, 0.2039, 0.0707], ["H", "2a", 0.345, 0.1522, 0.9192], ["H", "2a", 0.3695, 0.2895, 0.2773], ["H", "2a", 0.455, 0.4318, 0.7987], ["H", "2a", 0.4922, -0.0016, 0.9922], ["O", "2a", 0.1625, 0.1945, 0.1176], ["O", "2a", 0.3414, 0.1832, 0.5232], ["O", "2a", 0.3571, 0.6218, 0.3923], ["O", "2a", 0.4462, 0.1697, 0.9767], ["N", "2a", 0.1357, 0.1112, 0.8368], ["N", "2a", 0.4514, 0.0673, 0.5831]], "relaxed_in": "r²SCAN+rVV10", "starting_structure": "a measured one from the Crystallography Open Database"}, "values": {"filled_shells": {"C 2p": {"electrons_per_atom": 2.8, "centre_eV": -4.24, "lower_mark_eV": -8.7, "upper_mark_eV": -0.5}, "H 1s": {"electrons_per_atom": 0.6, "centre_eV": -5.43, "lower_mark_eV": -9.2, "upper_mark_eV": -2.0}, "O 2p": {"electrons_per_atom": 4.6, "centre_eV": -3.23, "lower_mark_eV": -7.6, "upper_mark_eV": -0.6}, "N 2p": {"electrons_per_atom": 2.8, "centre_eV": -4.94, "lower_mark_eV": -8.4, "upper_mark_eV": -0.8}}, "shares_within_0.3_eV_of_the_valence_band_top_percent": {"C 2p": 76, "O 2p": 11, "N 2p": 9, "H 1s": 2, "the rest": 2}, "shares_within_0.3_eV_of_the_conduction_band_bottom_percent": {"O 2p": 40, "C 2p": 31, "N 2p": 25, "H 1s": 1, "the rest": 3}, "shares_of_the_highest_filled_state_percent": {"C 2p": 78, "O 2p": 11, "N 2p": 7, "H 1s": 3, "the rest": 1}, "shares_of_the_lowest_empty_state_percent": {"O 2p": 38, "C 2p": 35, "N 2p": 23, "H 1s": 1, "the rest": 3}}, "ground_state": {"method": "r²SCAN+rVV10", "program": "our DFT code", "energy_above_hull_meV_per_atom": 333, "magnetic_order": "none"}, "notes_on_the_results": {"notes": ["The remaining notes are on the crystal's structure and ground state.", "Its volume ends 8% smaller than in the measured structure from which it began. The calculation leaves out thermal and zero-point expansion."]}, "run_times": {"this_property": ["Our DFT code, r²SCAN+rVV10 single point with density of states (54 atoms, 60 k-points, 396-point k-mesh for the density of states): 1.9 min on 16 vCPUs (AMD EPYC)."]}}